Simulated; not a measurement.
{"what": "The passage of one Zn atom through monolayer 1T-SnS₂ with two S vacancies, one in each face and as close as they can be.", "series": ["Metals through monolayer 1T-SnS₂ with two S vacancies, one in each face and as close as they can be (the metal changes)", "Zn through openings in monolayer 1T-SnS₂ (the opening changes)", "Zn through sheets with two chalcogen vacancies, one in each face and as close as they can be (the sheet changes)"], "method": "Plane-wave PAW DFT in our DFT code, with a smooth cutoff about 360 eV, Gaussian smearing of 0.01 eV, a dipole correction and a search for lower electronic states at each minimum and top. Structures, and every value that names no other method, are from r²SCAN+rVV10 on Γ alone, at its own lattice constant. The values of HSE06+rVV10, rev-vdW-DF2, RPBE are single points at those structures, and not their own minima or saddles. HSE06's rVV10 has our DFT code's own fitted damping. RPBE has no dispersion. Each value under energies includes the change that r²SCAN+rVV10 gave on a Γ-centred 3×3 k-mesh. The periodic cell is neutral, with one guest, and the sheet free-standing, with no substrate, metal film or field. Energies are static, with no zero-point or thermal terms, and with collinear spin and no spin–orbit coupling.", "search": "The learned potential PET-MAD-S 1.6 proposed the structures: it dropped the atom on up to ten spots of each face (or of one, where they're alike) and put it at 16 random places in the sheet, all within 3.4 Å of the defect's middle, and relaxed 3 ways through, of which 1 had its minima relaxed in DFT. The minima and tops given here were then relaxed in r²SCAN+rVV10, with every atom free and the cell fixed, the tops by a climbing elastic band. The atom was also dropped into the widest channel in r²SCAN+rVV10 itself. The path is the lowest over all those hops, which may be joined through copies by symmetry. Hops that looked far lower than the highest weren't climbed. No path was tried on which the atom stays behind in place of one of the sheet's, so a lower route may exist. The landings and the path were chosen on the coarser k-mesh. In choosing the deepest minimum, one more within 0.15 eV of the lowest was also compared on the finer one.", "lab_check": "The barriers are unchecked, as we found no measured one for a metal's passage through a known opening. Against related measurements, mostly on supported sheets or bulk crystals, r²SCAN+rVV10 missed two of our marks. Taking a top under the free atom's energy plus 0.3 eV as passable, it gave 4 of 5 reported outcomes (3 of them inferred with DFT's help), but not the only one that was blocked, Au at bilayer silica. For K on graphene it gave a binding 46% (0.46 eV) stronger, and a height just over 7% lower, than those on graphite, against marks of 25% and 7%. It met our marks on 6 bond lengths in graphene's holes (1.2% off on average; 4 are EXAFS fits of N-doped carbon powders) and on adatoms' sites and magnetism (5 of 6 right, but not Co's site).", "known_errors": "The search can miss a lower path or minimum. A second one, with other random starts and twice the effort, moved 5 of 58 random cases' barriers by over 0.1 eV: one down by 0.4 eV (53%), and four up by 8 to 14%. Another learned potential led DFT to a barrier over 0.1 eV lower in 2 of 27 (by 4 to 5%), and to such a deeper minimum in 1 of 28 (by 7% of its binding). Cells about twice as large moved 10 barriers by 0.05 eV on average (1.5% of their mean, but 45% of the smallest), and their binding energies by up to 7%, though the cases that depend most on the k-mesh weren't among them. In 4 cases VASP, on the same structures, differed by up to 0.02 eV in the barrier (at most 8%) and up to 0.13 eV in the binding energy (29% of that one).", "definitions": "A minimum counts if the guest has pulled none of the sheet's atoms from its place and lies within 4.2 Å of the defect's axis, or else only where no other was found. A landing is the lowest such one that an atom dropped from that side relaxed into, which can lie within the sheet, or at which the proposed paths stopped at over 2.0 Å from the middle on that side, if the way from there has the same top. A barrier is the path's top over that landing, so it leaves out the energy to get away again afterwards. The binding energy is the free atom's and the empty sheet's, less that of the deepest minimum that counts, which needn't lie on the path. A height is over the sheet's middle plane, as that lies about the atom. The solid metal is hcp Zn. An atom is out of its place if it has lost over half of its bonds or, except at a landing, if the guest has taken its site. Such exchanges weren't searched for, and can lie much deeper.", "empty_sheet": {"cell": "Sn16S30", "unstrained_lattice_constant_A": 3.655, "faces_are_alike": true, "widest_straight_channel_radius_to_the_nuclei_A": 2.09, "cell_moment_muB": {"r²SCAN+rVV10": 0.0, "HSE06+rVV10": 0.0, "rev-vdW-DF2": 0.0, "RPBE": 0.0}, "highest_filled_and_lowest_empty_level_from_the_upper_vacuum_eV": {"r²SCAN+rVV10": [-6.17, -5.03], "HSE06+rVV10": [-6.42, -4.85]}, "about": "This is the lowest form that was found from starts near the plain cut. One whose atoms have hopped to other sites could be lower.", "largest_move_as_the_opening_relaxed_A": 0.64}, "free_atom_moment_muB": {"r²SCAN+rVV10": 0.0, "HSE06+rVV10": 0.0, "rev-vdW-DF2": 0.0, "RPBE": 0.0}, "energies": {"barrier_from_above_eV": {"r²SCAN+rVV10": 0.54, "HSE06+rVV10": 0.51, "rev-vdW-DF2": 0.69, "RPBE": 0.71}, "binding_energy_eV": {"r²SCAN+rVV10": 1.1, "HSE06+rVV10": 1.01, "rev-vdW-DF2": 0.57, "RPBE": 0.12}, "top_over_the_free_atom_eV": {"r²SCAN+rVV10": -0.56, "HSE06+rVV10": -0.49, "rev-vdW-DF2": 0.11, "RPBE": 0.59}, "deepest_minimum_over_the_solid_metal_eV": {"r²SCAN+rVV10": 0.59}, "top_over_the_solid_metal_eV": {"r²SCAN+rVV10": 1.13}, "deepest_minimum_over_an_adatom_on_the_perfect_sheet_eV": {"r²SCAN+rVV10": 0.08, "HSE06+rVV10": 0.0, "rev-vdW-DF2": 0.3, "RPBE": 0.23}, "top_over_an_adatom_on_the_perfect_sheet_eV": {"r²SCAN+rVV10": 0.61, "HSE06+rVV10": 0.52, "rev-vdW-DF2": 0.99, "RPBE": 0.95}}, "rates": {"about": "log₁₀ of the passages a second of an atom at the upper landing, by Arrhenius's law with an assumed, and not calculated, attempt frequency of 10¹³ per second. It leaves out getting away on the far side, and the atom's leaving by easier ways.", "at_100_C": {"r²SCAN+rVV10": 5.7, "HSE06+rVV10": 6.1, "rev-vdW-DF2": 3.7, "RPBE": 3.4, "spread_in_decades": 2.7}, "at_400_C": {"r²SCAN+rVV10": 9.0, "HSE06+rVV10": 9.2, "rev-vdW-DF2": 7.8, "RPBE": 7.7, "spread_in_decades": 1.5}}, "landing_from_above": {"nearest_neighbours_A": {"S": [2.34], "Sn": [2.64, 2.64]}, "guest_hirshfeld_moment_muB": 0.0, "guest_bader_charge_e": 0.5, "largest_move_of_a_sheet_atom_A": 0.85, "cell_moment_muB": {"r²SCAN+rVV10": 0.0, "HSE06+rVV10": 0.0, "rev-vdW-DF2": 0.0, "RPBE": 0.0}, "highest_filled_and_lowest_empty_level_from_the_upper_vacuum_eV": {"r²SCAN+rVV10": [-5.98, -4.96], "HSE06+rVV10": [-6.21, -4.79]}}, "top_of_the_path": {"height_A": -0.38, "nearest_neighbours_A": {"Sn": [2.45, 2.5, 2.55]}, "guest_hirshfeld_moment_muB": 0.0, "guest_bader_charge_e": 0.29, "sheet_bonds_opened": ["S–Sn from 2.51 to 3.06 Å"], "largest_move_of_a_sheet_atom_A": 0.77, "cell_moment_muB": {"r²SCAN+rVV10": 0.0, "HSE06+rVV10": 0.0, "rev-vdW-DF2": 0.0, "RPBE": 0.0}, "highest_filled_and_lowest_empty_level_from_the_upper_vacuum_eV": {"r²SCAN+rVV10": [-6.08, -5.02], "HSE06+rVV10": [-6.3, -4.85]}, "energy_of_bending_the_sheet_alone_eV": 1.95}, "path": {"about": "From above to below, in r²SCAN+rVV10, without the finer mesh. Energies count from the landing from above, and the images' include the smearing's entropy.", "steps": [{"minimum_eV": 0.0, "nearest_neighbours_A": {"S": [2.34], "Sn": [2.64, 2.64]}}, {"hop": "climbed", "top_eV": 0.54, "images_height_A": [1.29, 1.31, 1.17, 0.96, 0.77, 0.25, -0.38, -1.02, -1.29], "images_eV": [0.0, 0.15, 0.52, 0.09, 0.01, 0.25, 0.54, 0.22, 0.0], "images_cell_moment_muB": [0, 0, 0, 0, 0, 0, 0, 0, 0], "its_dips_relaxed": [{"minimum_eV": 0.0, "height_A": 0.85, "nearest_neighbours_A": {"S": [2.22], "Sn": [2.56, 2.56, 2.61]}}]}, {"minimum_eV": 0.0, "nearest_neighbours_A": {"S": [2.34], "Sn": [2.64, 2.64]}}], "crosses_this_far_from_the_axis_A": 0.9}, "structures": {"about": "Cartesian positions in Å, from r²SCAN+rVV10, of the guest and of 24 of the sheet's atoms about its way.", "cell": [[14.62, 0.0, 0.0], [-7.31, 12.662, 0.0], [0.0, 0.0, 17.0]], "empty": ["Sn -0.93 1.43 -0.62", "Sn -2.73 4.71 -0.12", "S -0.83 3.43 1.08", "S -2.94 2.68 -1.66", "Sn 2.73 -4.71 0.12", "Sn 0.93 -1.43 0.62", "S 2.94 -2.68 1.66", "S 0.83 -3.43 -1.08", "Sn 2.96 1.70 -0.58", "S 4.48 0.63 1.28", "S 2.75 -0.53 -1.54", "Sn 0.91 4.70 -0.26", "S 2.71 3.53 1.17", "S 1.10 2.77 -1.89", "Sn 4.54 -1.55 -0.04", "S -4.83 -2.78 1.72", "Sn -4.54 1.55 0.04", "S -2.75 0.53 1.54", "S -4.48 -0.63 -1.28", "S -4.50 3.69 1.45", "Sn -0.91 -4.70 0.26", "Sn -2.96 -1.70 0.58", "S -1.10 -2.77 1.89", "S -2.71 -3.53 -1.17"], "landing_from_above": ["Zn -0.18 0.61 0.91", "Sn -0.79 1.81 -1.37", "Sn -2.73 4.77 -0.25", "S -0.83 3.40 0.82", "S -3.04 2.81 -1.89", "Sn 2.75 -4.78 0.10", "Sn 0.99 -1.66 0.25", "S 2.80 -2.70 1.63", "S 0.83 -3.68 -1.24", "Sn 2.55 1.55 0.00", "S 4.51 0.53 1.52", "S 2.74 -0.67 -1.45", "Sn 0.95 4.81 -0.34", "S 2.61 3.85 1.35", "S 1.16 3.10 -2.16", "Sn 4.55 -1.55 0.06", "S -4.78 -2.76 1.79", "Sn -4.53 1.58 -0.08", "S -2.44 0.48 1.53", "S -4.39 -0.63 -1.20", "S -4.42 3.64 1.34", "Sn -0.92 -4.80 0.28", "Sn -2.84 -1.77 0.68", "S -0.99 -2.87 1.92", "S -2.68 -3.51 -1.13"], "top_of_the_path": ["Zn -0.57 -0.38 -0.24", "Sn -0.86 1.96 -0.89", "Sn -2.77 4.82 -0.18", "S -0.84 3.59 1.01", "S -2.93 2.82 -1.82", "Sn 2.71 -4.77 0.23", "Sn 0.78 -1.92 1.20", "S 3.00 -2.76 1.87", "S 0.82 -3.49 -0.86", "Sn 2.92 1.71 -0.60", "S 4.47 0.66 1.29", "S 2.54 -0.52 -1.40", "Sn 0.93 4.86 -0.31", "S 2.62 3.49 1.12", "S 1.12 2.92 -2.07", "Sn 4.48 -1.51 0.01", "S -4.60 -2.66 1.53", "Sn -4.48 1.52 0.03", "S -2.72 0.67 1.49", "S -4.53 -0.57 -1.44", "S -4.46 3.69 1.38", "Sn -0.96 -4.85 0.40", "Sn -2.76 -1.63 0.17", "S -1.08 -3.17 2.22", "S -2.65 -3.85 -1.26"]}, "run_times": ["relaxation with r²SCAN+rVV10 in our DFT code (3 atoms): 7 s on 8 vCPUs (AMD EPYC).", "starting structures, relaxed by the learned potential PET-MAD-S 1.6 (46 atoms): 40 s on 4 vCPUs (AMD EPYC).", "r²SCAN+rVV10 relaxations in our DFT code, with searches for lower electronic states, 23 runs (46 to 47 atoms): 23 to 681 s each on 16 vCPUs (AMD EPYC, Intel Xeon).", "a search for resting places and paths, by the learned potential PET-MAD-S 1.6 (47 atoms): 91 s on 8 vCPUs (Intel Xeon).", "r²SCAN+rVV10 climbing elastic band in our DFT code, with a search for lower electronic states at its top (47 atoms): 155 s on 16 vCPUs (AMD EPYC).", "single points in our DFT code, with searches for lower electronic states, by r²SCAN+rVV10, rev-vdW-DF2, RPBE, 5 runs (1 to 47 atoms): 23 to 162 s each on 16 vCPUs (AMD EPYC, AMD EPYC 9755, Intel Xeon).", "HSE06+rVV10 single point in our DFT code, started from r²SCAN+rVV10's, with searches for lower electronic states, 2 runs (47 atoms): 19 to 22 s each on one H100.", "single points in our DFT code, with searches for lower electronic states, by r²SCAN+rVV10 (46 atoms): 121 s on 16 vCPUs (AMD EPYC).", "HSE06+rVV10 single point in our DFT code, started from r²SCAN+rVV10's, with searches for lower electronic states, 2 runs (1 to 46 atoms): 17 to 18 s each on one H200.", "r²SCAN+rVV10 relaxation of the solid metal in our DFT code (2 atoms): 17 s on 8 vCPUs (AMD EPYC)."]}